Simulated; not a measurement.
{"formula": "CsTl4Br5", "space_group": "Immm", "property": "relaxed structure and formation energy", "method": {"name": "r²SCAN+rVV10", "program": "our DFT code"}, "notes": ["A learned potential took the relaxation's first steps, and DFT finished it. No distortion of lower symmetry was looked for, except any that an order of spins or orbitals brings, so the crystal may be unstable against one.", "The values with spin–orbit coupling rest on a further run, with no atom moved. All the others leave it out. In our tests on six compounds, our DFT code and VASP differed by 0.01 eV per atom on average in the coupling's effect on the formation energy.", "The hull is built from a list of measured and predicted phases of these elements, in the same method. Most of those were relaxed by a learned potential and then loosely by DFT, which in a few left the potential's cell as it was.", "Without spin–orbit coupling, which lowers free atoms of Tl, Pb, Bi and Po, the cohesive energy is too high.", "A label such as Tl1 counts that element's sites, in the structure's order.", "The formation energy is relative to bcc Cs, hcp Tl and solid Br₂.", "Our list of phases has no other structure of this formula, so none was compared.", "Without spin–orbit coupling, the gap in r²SCAN+rVV10 of a halide of Tl or Pb is typically about 10% too narrow.", "With spin–orbit coupling a gap in r²SCAN+rVV10 is usually too narrow, so it needn't be nearer the real one than the gap without."], "structure": {"cell": {"a": 4.734, "b": 6.741, "c": 23.806}, "sites": [["Cs", "2a", 0, 0, 0], ["Tl", "4i", 0, 0, 0.206], ["Tl", "4i", 0, 0, 0.3989], ["Br", "2d", 0.5, 0, 0.5], ["Br", "4j", 0.5, 0, 0.1115], ["Br", "4j", 0.5, 0, 0.3045]], "relaxed_in": "r²SCAN+rVV10", "before_relaxation": {"source": "a calculated one from the Alexandria database", "space_group": "Immm", "cell": {"a": 4.85, "b": 6.903, "c": 24.309}, "sites": [["Cs", "2a", 0, 0, 0], ["Tl", "4i", 0, 0, 0.2042], ["Tl", "4i", 0, 0, 0.3978], ["Br", "2d", 0.5, 0, 0.5], ["Br", "4j", 0.5, 0, 0.1104], ["Br", "4j", 0.5, 0, 0.3036]]}}, "values": {"formation_energy_eV_per_atom": -1.131, "energy_above_hull_meV_per_atom": 44, "cohesive_energy_eV_per_atom": 2.89, "band_gap_eV": 2.79, "gap_is_direct": false, "least_direct_gap_eV": 2.84, "density_g_per_cm3": 5.9, "volume_Å3_per_atom": 37.98, "magnetic_order": "none", "formation_energy_with_spin_orbit_eV_per_atom": -1.062, "band_gap_with_spin_orbit_eV": 2.53, "least_direct_gap_with_spin_orbit_eV": 2.57, "dimensions_of_bonding": 3, "is_polar": false, "nearest_neighbours_Å": {"Tl–Br": 3.26, "Cs–Br": 3.37}, "neighbours": {"Cs": "6 Br (2 at 3.37 and 4 at 3.56 Å) [CsBr₆ octahedron, angles 83 to 97°]", "Tl1": "6 Br (2 at 3.27, 2 at 3.33 and 2 at 3.38 Å) [TlBr₆ octahedron]", "Tl2": "6 Br (2 at 3.26 and 4 at 3.38 Å) [TlBr₆ octahedron]", "Br1": "2 Cs at 3.37 Å and 4 Tl at 3.38 Å", "Br2": "4 Tl (2 at 3.27 and 2 at 3.38 Å) and 2 Cs at 3.56 Å", "Br3": "6 Tl (2 at 3.26, 2 at 3.33 and 2 at 3.38 Å)"}, "lowest_mixture_of_other_formulas": [{"formula": "TlBr", "space_group": "Pm-3m", "share_of_atoms": 0.8, "formation_energy_eV_per_atom": -0.954, "structure_is_from": "the Materials Project"}, {"formula": "CsBr", "space_group": "Pm-3m", "share_of_atoms": 0.2, "formation_energy_eV_per_atom": -2.06, "structure_is_from": "the Materials Project"}], "energy_above_that_mixture_meV_per_atom": 44}, "notes_on_the_results": {"notes": ["Through its 6 Br, Tl1 shares edges with 11 Tl, and corners with 4 Tl (Tl–Br–Tl 172 to 179°). Through its 6 Br, Tl2 shares edges with 8 Tl, and corners with 6 Tl (Tl–Br–Tl 172 to 180°). That count leaves out Cs.", "The relaxed crystal is itself among the listed phases, one from Alexandria.", "No moments survive from a start with parallel spins.", "The band gap is indirect, from the zone-boundary point k = (0.5, 0.5, 0.5) to a point near k = (0, 0.43, 1). The least direct gap lies at a point near k = (0, 0.53, 0). Here k is in the reciprocal axes of the conventional cell."], "on_the_method": {"known_error": "On compounds with a large volume per atom in our tests, it missed measured formation enthalpies by 0.06 eV per atom and volumes by 1.7% on average. Its competing phases and elements may have used any of our builds. Put on one zero, their energies agreed within 0.13 meV per atom in nine of ten, but about one magnetic run in fifty ended in another state."}}, "run_times": {"relaxation_and_ground_state": ["The learned potential PET-MAD, first guess at the structure, which DFT may not use (10 atoms): 18 s on 4 vCPUs (AMD EPYC).", "Our DFT code, r²SCAN+rVV10 single point, 2 runs (10 atoms): 5 s (15 k-points) and 16 s (25 k-points, spin-polarised) on 4 vCPUs (Intel Xeon).", "Our DFT code, r²SCAN+rVV10 relaxation (10 atoms, 25 k-points, 7 steps): 19 s on 4 vCPUs (Intel Xeon).", "Our DFT code, r²SCAN+rVV10 relaxation (10 atoms, 120 k-points, 2 steps): 9 s on 16 vCPUs (Intel Xeon).", "Our DFT code, r²SCAN+rVV10 single point with band energies, 2 runs (10 atoms, 25 k-points): 4 s (bands at 59 k-points) and 10 s (bands at 40 k-points) on 16 vCPUs.", "Our DFT code, r²SCAN+rVV10 single point with band energies (10 atoms, 25 k-points, bands at 26 k-points): 15 s on 4 vCPUs (Intel Xeon).", "Our DFT code, r²SCAN+rVV10+SOC single point with band energies, 2 runs (10 atoms, 15 k-points): 4 s (bands at 13 k-points) and 5 s (with a search for the band edges over many further k-points) on 16 vCPUs (AMD EPYC).", "Together these used 13 vCPU-minutes."]}}